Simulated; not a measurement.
{"formula": "La8GeTe4S3", "space_group": "R-3m", "property": "Bader charges", "method": {"name": "r²SCAN+rVV10, with Bader's analysis of the density", "program": "our DFT code", "known_error": "In our tests on over 100 crystals, our DFT code's and VASP's mean charges of an element differed by 0.01 e in the median, and by about 0.3 e at most, in perchlorates, where our DFT code's match a calculation with all the electrons."}, "notes": ["A Bader charge is not an oxidation state: in a salt it's usually smaller, and in an alloy it also counts how the atoms share the space.", "Our own script averages the atoms' charges, and gives any maximum of the density on a bond between two like atoms of a non-metal or metalloid to those atoms.", "Electrons between the atoms, as in an electride, count as an atom's unless the density has a maximum there.", "The values leave out spin–orbit coupling."], "values": {"mean_charges_e": {"La": 1.53, "Ge": -1.98, "Te": -1.36, "S": -1.6}, "mean_basin_volumes_Å3": {"La": 24.0, "Ge": 35.3, "Te": 41.6, "S": 29.3}}, "structure": {"cell": {"a": 8.674, "c": 22.16}, "sites": [["La", "6c", 0, 0, 0.2624], ["La", "18h", 0.1655, 0.8345, 0.5943], ["Ge", "3a", 0, 0, 0], ["Te", "3b", 0, 0, 0.5], ["Te", "9d", 0.5, 0, 0.5], ["S", "9e", 0.5, 0, 0]], "relaxed_in": "r²SCAN+rVV10", "starting_structure": "a calculated one from the Alexandria database"}, "ground_state": {"method": "r²SCAN+rVV10", "program": "our DFT code", "energy_above_hull_meV_per_atom": 15, "magnetic_order": "none"}, "run_times": {"this_property": ["Our DFT code, r²SCAN+rVV10 single point with Bader charges (16 atoms, 448 k-points): 39 s on 16 vCPUs (Intel Xeon)."]}}